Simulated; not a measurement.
{"formula": "Ca2Ni2Si", "space_group": "C2/c", "property": "Bader charges", "method": {"name": "r²SCAN, with Bader's analysis of the density", "program": "our DFT code", "known_error": "In our tests on over 100 crystals, our DFT code's and VASP's mean charges of an element differed by 0.01 e in the median, and by about 0.3 e at most, in perchlorates, where our DFT code's match a calculation with all the electrons."}, "notes": ["A Bader charge is not an oxidation state: in a salt it's usually smaller, and in an alloy it also counts how the atoms share the space.", "Our own script averages the atoms' charges, and gives any maximum of the density on a bond between two like atoms of a non-metal or metalloid to those atoms.", "Electrons between the atoms, as in an electride, count as an atom's unless the density has a maximum there."], "structure": {"cell": {"a": 9.156, "b": 5.54, "c": 7.461, "beta": 100.94}, "sites": [["Ca", "8f", 0.1538, 0.1181, 0.1535], ["Ni", "8f", 0.1177, 0.3741, 0.5038], ["Si", "4e", 0, 0.5938, 0.25]], "relaxed_in": "r²SCAN", "starting_structure": "a calculated one from the Alexandria database"}, "values": {"mean_charges_e": {"Ca": 1.31, "Ni": -1.01, "Si": -0.59}, "mean_basin_volumes_Å3": {"Ca": 14.1, "Ni": 20.9, "Si": 22.8}}, "ground_state": {"method": "r²SCAN", "program": "our DFT code", "energy_above_hull_meV_per_atom": 19, "magnetic_order": "none"}, "run_times": {"this_property": ["Our DFT code, r²SCAN single point with Bader charges (10 atoms, 486 k-points): 17 s on 16 vCPUs (AMD EPYC)."]}}